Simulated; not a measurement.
{"material": "amorphous Sb₃₅Ge₁₇Se₄₈", "nominal_atomic_percent": {"Ge": 17.0, "Sb": 35.0, "Se": 48.0}, "how_its_cells_were_made": "A learned potential (a NEP) cooled 6 melts of about 100 atoms (starting temperature 1200 K) at 0.7 K/ps, under 0.3 GPa, and another, PET-MAD, annealed them. VASP, in r²SCAN+rVV10 without spin, then relaxed each glass's atoms and volume at 0 K. The melts were cooled under a load, which was chosen to bring six trial glasses near their measured densities. So fast a quench leaves more disorder than a real glass has, and the composition may really crystallise or unmix.", "cell": "Number 4 of 6. One cell's values scatter about the glass's.", "atoms_in_the_cell": {"Ge": 17, "Sb": 36, "Se": 49}, "structure": {"method": "A learned potential's quench, last relaxed in r²SCAN+rVV10 by our DFT code.", "cubic_cell_side_angstrom": 14.552, "positions_angstrom": {"Ge": [[9.34, 1.52, 10.2], [6.83, 12.6, 5.04], [4.55, 0.2, 1.44], [4.63, 3.64, 3.1], [14.47, 5.91, 8.94], [13.76, 6.44, 12.42], [1.86, 14.37, 7.09], [3.69, 4.41, 0.15], [14.29, 14.26, 13.5], [7.46, 1.46, 2.37], [13.17, 0.22, 2.1], [3.58, 8.24, 6.73], [6.91, 3.46, 10.63], [4.05, 10.95, 10.25], [10.44, 12.46, 5.74], [3.4, 6.61, 4.84], [0.94, 2.88, 7.67]], "Sb": [[8.76, 12.23, 2.13], [13.06, 0.44, 6.08], [1.12, 9.23, 7.31], [8.68, 3.9, 6.36], [13.67, 8.85, 3.91], [6.06, 8.26, 13.09], [11.94, 8.38, 9.16], [12.33, 8.78, 0.11], [14.11, 0.8, 10.21], [2.3, 8.6, 1.77], [14.51, 2.23, 12.72], [3.53, 11.1, 14.12], [4.96, 7.48, 8.98], [9.89, 6.14, 14.22], [6.27, 10.97, 2.93], [8.08, 5.33, 3.94], [12.13, 12.68, 13.63], [10.51, 2.9, 2.16], [3.92, 5.05, 11.37], [1.0, 1.73, 5.31], [11.5, 12.37, 9.42], [8.72, 7.79, 11.99], [3.46, 13.74, 12.85], [11.94, 3.46, 12.28], [7.61, 13.27, 8.77], [10.82, 5.64, 7.18], [8.99, 8.71, 9.25], [7.93, 7.91, 5.3], [1.05, 5.42, 4.48], [3.26, 12.13, 6.11], [0.11, 6.75, 2.13], [7.51, 6.6, 7.88], [12.27, 4.32, 5.07], [7.45, 7.25, 0.94], [10.11, 9.98, 13.2], [10.78, 5.7, 2.96]], "Se": [[4.36, 7.46, 2.84], [10.51, 2.37, 5.01], [9.71, 3.54, 13.96], [4.9, 9.98, 5.85], [3.16, 6.48, 13.87], [8.21, 11.61, 6.79], [11.21, 14.44, 0.75], [0.67, 5.06, 11.19], [2.01, 4.97, 7.87], [5.21, 13.8, 6.35], [3.54, 2.91, 12.88], [13.03, 5.13, 14.21], [5.25, 1.42, 3.69], [5.98, 9.86, 9.47], [12.37, 10.38, 10.87], [13.24, 11.12, 0.82], [4.8, 13.15, 10.76], [6.12, 10.69, 14.12], [4.82, 4.68, 5.23], [13.14, 13.38, 4.0], [4.21, 12.48, 2.46], [2.93, 9.77, 11.94], [10.49, 7.82, 5.74], [7.28, 1.2, 11.35], [5.9, 4.24, 1.15], [14.34, 13.15, 7.45], [9.45, 0.46, 8.06], [6.44, 5.09, 12.3], [1.13, 13.04, 11.94], [5.09, 3.67, 9.21], [11.19, 0.9, 11.5], [9.15, 9.29, 1.09], [0.69, 14.1, 1.14], [1.41, 10.04, 3.81], [10.04, 10.81, 3.96], [6.84, 14.51, 0.56], [11.76, 6.6, 11.1], [13.27, 2.8, 8.63], [9.09, 12.02, 10.48], [14.45, 8.57, 13.13], [11.61, 10.85, 7.33], [13.15, 2.6, 2.27], [9.17, 3.89, 9.93], [14.14, 7.16, 5.93], [8.43, 14.21, 4.02], [1.03, 8.06, 9.57], [2.35, 11.41, 8.59], [2.45, 3.67, 2.12], [2.05, 1.31, 9.19]]}}, "density": {"method": "The volume that VASP's r²SCAN+rVV10 gave after the learned potential's quench.", "known_error": "It was about 4% under the measured density in 32 chalcogenide glasses and films.", "g_per_cm3": 5.11}, "thermal_conductivity": {"method": "Calculated by the harmonic theory of Allen and Feldman, in r²SCAN+rVV10 without spin, by our plane-wave PAW DFT code. That relaxed the cell's atoms again at its volume, to 0.003 eV/Å, and found its force constants by perturbation theory, at 300 eV and Γ. They were interpolated to 4×4×4 wavevectors, with the long-ranged forces of the Born charges. A mode's diffusivity sums its couplings to the others by the heat flux, and we gave that sum's delta function a Gaussian's standard deviation of 0.35 meV, which is four spacings of the lower half of the modes. The modes have Bose–Einstein statistics, and the structure is frozen at every temperature. Anharmonicity, the long free paths of sound waves, any electrons' heat and a film's interfaces are left out.", "known_error": "It usually reads low, and it failed its check on changes. For about 35 chalcogenide glasses and films at room temperature, it gave a median of about 0.75 of the measured value, and 0.6 to 1.15 for eight in ten. Most bulk selenides read about 0.7, as did Ge₂Sb₂Te₅, the best-measured film, while one laboratory's films and two Te-rich glasses mostly read high. It followed the changes among bulk Ge–Ga–Se glasses, but among like tellurides it did worse than assuming none. Other temperatures are unchecked, and many such glasses soften or crystallise below 600 K.", "at_300_k_w_per_m_k": 0.135, "along_x_y_and_z_at_300_k_w_per_m_k": [0.117, 0.141, 0.147], "by_temperature_w_per_m_k": {"100 K": 0.124, "150 K": 0.13, "200 K": 0.133, "250 K": 0.134, "300 K": 0.135, "400 K": 0.136, "500 K": 0.136, "600 K": 0.136}}, "dielectric_response": {"method": "Perturbation theory in r²SCAN+rVV10 by our DFT code, on one shifted k-point, with the ions' part from the harmonic modes at Γ. One soft mode can dominate that part in a cell.", "known_error": "These weren't checked against measurements, and defect levels in a quenched cell's gap can inflate them. In 99 chalcogenide cells the electronic constant was a median 6% above that of a method in VASP, and the static one 9%. In this cell, the program warned that the k-points may be too few for this response.", "electronic_dielectric_constant": 12.0, "static_dielectric_constant": 23.0, "mean_born_charges_e": {"Ge": 2.18, "Sb": 1.7, "Se": -2.0}}, "run_times": ["r²SCAN+rVV10 relaxation, perturbation theory with a field and Allen–Feldman sums in our DFT code (102 atoms): 750 s on 16 vCPUs (AMD EPYC)."]}